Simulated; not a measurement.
{"formula": "BiSb", "space_group": "Pmma", "property": "Mössbauer parameters", "of": {"nucleus": "121Sb"}, "method": {"name": "r²SCAN+rVV10", "program": "dft", "known_error": "In our tests its isomer shifts missed 16 measured ones by 0.5 mm/s on average, and its quadrupole couplings missed 83 measured ones of various elements, three of them Sb's, by 10% in the median."}, "notes": ["The parameters are for atoms at rest. Velocities are for the γ ray of 37.13 keV. The coupling is eQVzz, for the ground level's tabulated quadrupole moment Q of −543 mb (Stone, IAEA, INDC(NDS)-0833, 2021).", "The isomer shift is against InSb, from the density at the nucleus by a straight line that is fitted to the measured shifts of 16 sites. In our tests that line put InSb itself at +0.47 mm/s, and not at zero. How well it ranks similar crystals hasn't been tested.", "Spin–orbit coupling is left out, which can move the gradients at and beside Bi and Sb. In our tests it moved some heavy elements' by next to nothing, and Bi's in Bi₂Se₃ by over half."], "caution": "The crystal's structure or ground state is in some doubt; see the notes after the results.", "values": {"sites": {"Sb": {"isomer_shift_mm_per_s": -2.5, "quadrupole_coupling_mm_per_s": -3.16, "Vzz_1e21_V_per_m2": 7.21, "asymmetry": 0.31, "Vzz_axis": "along a"}}}, "structure": {"cell": {"a": 4.369, "b": 6.327, "c": 4.818}, "sites": [["Bi", "2e", 0.25, 0, 0.2161], ["Sb", "2f", 0.25, 0.5, 0.3025]], "relaxed_in": "r²SCAN+rVV10", "starting_structure": "a calculated one from the Alexandria database"}, "ground_state": {"method": "r²SCAN+rVV10", "program": "dft", "energy_above_hull_meV_per_atom": 27, "magnetic_order": "none"}, "notes_on_the_results": {"notes": ["By Löwdin's projections, Sb's valence shell holds 1.79 s and 3.21 p electrons, of which the p orbital along the axis of Vzz holds 1.00 electrons, and the two across it 1.11 each on average. These counts move charge from anions to cations, so they compare only between sites with like neighbours, and to about 0.03 electron. In our tests an imbalance of under 0.2 electron followed the gradient poorly. In a few test crystals an s electron was worth about −19 mm/s of shift, and a p electron +1.", "The remaining notes are on the crystal's structure and ground state.", "The crystal lies 27 meV per atom above another structure of this formula, one from the Materials Project in space group R3m."]}, "run_times": {"this_property": ["r²SCAN+rVV10 single point with electric field gradients, 2 runs (4 atoms): 17 s (2,808 k-points) and 32 s (7,488 k-points) on 16 vCPUs (Intel Xeon).", "r²SCAN+rVV10 single point (4 atoms, 1,540 k-points): 13 s on 16 vCPUs (Intel Xeon).", "Together these used 17 vCPU-minutes."]}}